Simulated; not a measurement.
{"formula": "InSeI", "space_group": "P3m1", "property": "electric field gradients and quadrupole couplings", "method": {"name": "r²SCAN+rVV10", "program": "dft", "known_error": "In our tests on 74 crystals, 83 quadrupole couplings of various elements lay typically 10% from the measured ones, and within 25% four times in five, though small ones can be far off."}, "notes": ["The gradients are for atoms at rest. Vzz is the tensor's principal value of largest size. A coupling is the size of eQVzz/h, for the isotope's tabulated quadrupole moment Q (Stone, IAEA, INDC(NDS)-0833, 2021).", "Spin–orbit coupling is left out, which can move the gradients at and beside In and I. In our tests it moved some heavy elements' by next to nothing, and Bi's in Bi₂Se₃ by over half.", "The remaining notes are on the crystal's structure and ground state.", "The gap in r²SCAN+rVV10 is typically 20 to 30% too narrow, by our tests.", "With spin–orbit coupling a gap in r²SCAN+rVV10 is usually too narrow, so it needn't be nearer the real one than the gap without."], "structure": {"cell": {"a": 4.036, "c": 6.605}, "sites": [["In", "1a", 0, 0, 0], ["Se", "1b", "1/3", "2/3", 0.1966], ["I", "1c", "2/3", "1/3", 0.6937]], "relaxed_in": "r²SCAN+rVV10", "starting_structure": "a calculated one from the Alexandria database"}, "values": {"sites": {"In": {"Vzz_1e21_V_per_m2": 7.23, "asymmetry": 0.0, "isotope": "115In", "quadrupole_coupling_size_MHz": 135, "highest_NQR_line_MHz": 22.5}, "Se": {"Vzz_1e21_V_per_m2": -10.8, "asymmetry": 0.0}, "I": {"Vzz_1e21_V_per_m2": 2.81, "asymmetry": 0.0, "Vzz_axis": "along c", "isotope": "127I", "quadrupole_coupling_size_MHz": 46.8, "highest_NQR_line_MHz": 14.0}}}, "ground_state": {"method": "r²SCAN+rVV10", "program": "dft", "energy_above_hull_meV_per_atom": 0, "magnetic_order": "none"}, "notes_on_the_results": {"notes": ["By Löwdin's projections, I's p orbital along the axis of Vzz holds 1.73 electrons, and the two across it 1.72 each on average. These counts move charge from anions to cations, so they compare only between sites with like neighbours, and to about 0.03 electron. In our tests an imbalance of under 0.2 electron followed the gradient poorly."]}, "run_times": {"this_property": ["r²SCAN+rVV10 single point with electric field gradients (3 atoms, 450 k-points): 9 s on 4 vCPUs (Intel Xeon).", "r²SCAN+rVV10 single point (3 atoms, 450 k-points): 17 s on 4 vCPUs (Intel Xeon).", "Together these used 1.7 vCPU-minutes."]}}